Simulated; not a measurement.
{"formula": "CrNiPd4", "space_group": "C2/m", "property": "relaxed structure and formation energy", "method": {"name": "r²SCAN", "program": "dft", "known_error": "On magnetic metals in our tests, it missed measured formation enthalpies by 0.08 eV per atom and volumes by 2% on average. Its competing phases and elements may have used any of our builds. Put on one zero, their energies agreed within 0.13 meV per atom in nine of ten, but about one magnetic run in fifty ended in another state."}, "notes": ["A learned potential took the relaxation's first steps, and DFT finished it. No distortion of lower symmetry was looked for, except any that an order of spins or orbitals brings, so the crystal may be unstable against one.", "The hull is built from a list of measured and predicted phases of these elements, in the same method. Most of those were relaxed by a learned potential and then loosely by DFT, which in a few left the potential's cell as it was.", "In our tests the cohesive energies of 22 transition metals missed by 0.4 eV per atom on average, and a compound carries its elements' errors in proportion.", "The states at the Fermi level are averaged over about 0.1 eV.", "A label such as Pd1 counts that element's sites, in the structure's order.", "Our list of phases has no other structure of this formula, so none was compared.", "r²SCAN puts the magnetic metals Cr, Fe and Co too low in energy beside many of their compounds, so one that has been made can seem unstable, most of all where that element is among its competing phases. In our tests, the formation energies of CoSb, Co₂P, Zr₂Co, HfCo₂, FeGe, FeSi and Cr₃Si lay about 0.1 to 0.2 eV per atom above measured ones, but those of Pt's alloys with Cr or Fe (CrPt₃, FePt, FePt₃ and Fe₃Pt) lay about as far below.", "r²SCAN can give a metal moments that are too large, or that the real one lacks, and can choose the wrong order."], "caution": "Some of these results are doubtful; see the notes after them.", "values": {"formation_energy_eV_per_atom": -0.061, "energy_above_hull_meV_per_atom": 51, "cohesive_energy_eV_per_atom": 4.15, "band_gap_eV": 0.0, "states_at_fermi_level_per_eV_per_atom": 0.87, "unenhanced_sommerfeld_coefficient_mJ_per_K2_per_mol_of_atoms": 2.04, "density_g_per_cm3": 10.45, "volume_Å3_per_atom": 14.21, "magnetic_order": "ferrimagnetic", "kind_of_order_is_decided_in_this_method": true, "net_moment_μB_per_formula_unit": 1.36, "dimensions_of_bonding": 3, "is_polar": false, "nearest_neighbours_Å": {"Ni–Pd": 2.66, "Cr–Pd": 2.67}, "neighbours": {"Cr": "10 Pd (4 at 2.67, 4 at 2.68 and 2 at 2.85 Å) and 2 Ni at 2.76 Å [cuboctahedron]", "Ni": "10 Pd (8 at 2.66 and 2 at 2.85 Å) and 2 Cr at 2.76 Å [cuboctahedron]", "Pd1": "3 Ni (2 at 2.66 and 1 at 2.85 Å), 2 Cr at 2.67 Å and 7 Pd (1 at 2.70, 5 at 2.74 and 1 at 2.79 Å) [cuboctahedron]", "Pd2": "2 Ni at 2.66 Å, 3 Cr (2 at 2.68 and 1 at 2.85 Å) and 7 Pd at 2.70 to 2.79 Å [cuboctahedron]"}, "shortest_distances_of_other_pairs_Å": {"Cr–Cr": 3.67, "Ni–Ni": 3.67}, "lowest_mixture_of_other_formulas": [{"formula": "CrPd3", "space_group": "Pm-3m", "share_of_atoms": 0.667, "formation_energy_eV_per_atom": -0.161, "structure_is_from": "the Materials Project"}, {"formula": "NiPd3", "space_group": "P4/mmm", "share_of_atoms": 0.222, "formation_energy_eV_per_atom": -0.023, "structure_is_by_analogy": true}, {"formula": "Ni", "share_of_atoms": 0.111}], "energy_above_that_mixture_meV_per_atom": 51}, "structure": {"cell": {"a": 8.852, "b": 3.674, "c": 5.529, "beta": 108.45}, "sites": [["Cr", "2a", 0, 0, 0], ["Ni", "2c", 0, 0, 0.5], ["Pd", "4i", 0.3397, 0, 0.6681], ["Pd", "4i", 0.3389, 0, 0.1724]], "relaxed_in": "r²SCAN", "before_relaxation": {"source": "a calculated one from the Alexandria database", "space_group": "C2/m", "cell": {"a": 8.778, "b": 3.762, "c": 5.505, "beta": 108.12}, "sites": [["Cr", "2a", 0, 0, 0], ["Ni", "2c", 0, 0, 0.5], ["Pd", "4i", 0.3372, 0, 0.6687], ["Pd", "4i", 0.3392, 0, 0.1705]]}}, "notes_on_the_results": {"notes": ["The formation energy is relative to antiferromagnetic bcc Cr, ferromagnetic fcc Ni and fcc Pd (ferromagnetic in r²SCAN, unlike the real metal; the moments lower that metal by about 10 meV per Pd atom).", "A non-collinear magnetic order, of which none was calculated, is likely to be lower.", "In its magnetic order, a distortion strains the crystal by up to 0.4% and shifts atoms by up to 0.02 Å, which is averaged out in the structure that is given."]}, "run_times": {"relaxation_and_ground_state": ["The learned potential PET-OMat, first guess at the structure, which DFT may not use (6 atoms): 7 s on 4 vCPUs (AMD EPYC).", "r²SCAN single point, 4 runs (6 atoms, spin-polarised): from 13 s (120 k-points) to 32 s (576 k-points, light settings) on 4 vCPUs (AMD EPYC), summing to 97 s.", "r²SCAN single point, 14 runs (spin-polarised): from 12 s (6 atoms, 800 k-points, light settings) to 1.9 min (24 atoms, 200 k-points, light settings) on 16 vCPUs (AMD EPYC), summing to 10 min.", "r²SCAN relaxation, 8 runs (spin-polarised): from 17 s (6 atoms, 480 k-points, 6 steps) to 2.0 min (12 atoms, 648 k-points, 4 steps) on 16 vCPUs (AMD EPYC), summing to 8.1 min.", "r²SCAN single point with band energies, 2 runs (12 atoms, 648 k-points, bands at 332 k-points, spin-polarised): 1.7 to 1.9 min each on 16 vCPUs (AMD EPYC).", "Together these used 5.9 vCPU-hours."]}}